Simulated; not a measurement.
{"formula": "MgAu2O4", "space_group": "I4_1/a", "property": "electronic permittivity and Born charges", "method": {"name": "HSE06 perturbation theory, with the ions held, on the structure from r²SCAN", "program": "dft", "known_error": "In our tests of HSE06 on 19 crystals without moments, the electronic permittivity was typically 2% from the measured one, and at worst 35% too low."}, "notes": ["The indices and the reflectance, at normal incidence, hold well below the gap and above the vibrations, and the polarisability is by Clausius and Mossotti's relation. A single permittivity is a mean over directions, and the single index and the reflectance follow from the mean electronic permittivity. The principal indices are listed lowest first, and the birefringence is their spread.", "Tensors have x along a and y in the plane of a and b, and a Born tensor is that of the atom at its site's listed position, with a row for each direction of the field.", "The values leave out spin–orbit coupling.", "The remaining notes are on the crystal's structure and ground state.", "In our tests on compounds of Rh, Ir, Pd, Pt or Au with oxygen or a halogen, the gap in r²SCAN was typically 30 to 50% narrower than HSE06's, which may itself be too wide.", "With spin–orbit coupling a gap in r²SCAN is usually too narrow, so it needn't be nearer the real one than the gap without."], "caution": "Some of these results are doubtful; see the notes after them.", "structure": {"origin_choice": 2, "cell": {"a": 5.697, "c": 10.212}, "sites": [["Mg", "4a", 0, 0.25, 0.125], ["Au", "8d", 0, 0, 0.5], ["O", "16f", 0.1852, 0.0607, 0.3351]], "relaxed_in": "r²SCAN", "starting_structure": "a guess, made by putting other elements into another crystal's structure, and relaxing or resizing it with learned potentials"}, "values": {"electronic_permittivity": 6.12, "refractive_index": 2.47, "principal_refractive_indices": [2.367, 2.367, 2.676], "birefringence": 0.308, "reflectance_below_the_gap": 0.18, "electronic_polarisability_Å3_per_formula_unit": 12.5, "electronic_permittivity_tensor": [[5.6, 0, 0], [0, 5.6, 0], [0, 0, 7.16]], "born_charges_e": [{"site": "Mg", "mean": 2.46, "tensor": [[2.62, -0.17, 0], [0.17, 2.62, 0], [0, 0, 2.13]]}, {"site": "Au", "mean": 2.21, "tensor": [[3.05, 0.53, -0.2], [0.54, 0.67, 0.47], [0.4, -0.22, 2.9]]}, {"site": "O", "mean": -1.72, "tensor": [[-1.4, 0.19, 0.75], [0.1, -1.77, -0.67], [0.65, -0.6, -1.98]]}]}, "ground_state": {"method": "r²SCAN", "program": "dft", "energy_above_hull_meV_per_atom": 0, "magnetic_order": "none"}, "notes_on_the_results": {"notes": ["The structure's stability wasn't tested in HSE06. In r²SCAN a vibration at Γ is imaginary, at 75i cm⁻¹."]}, "run_times": {"this_property": ["HSE06 single point (14 atoms, 3×3×3 k-mesh): 8 s on 16 vCPUs (AMD EPYC).", "HSE06 DFPT permittivity and Born charges with their ground state (14 atoms, 3×3×3 k-mesh, further k-points of its own for the field's response): 32 s on 16 vCPUs (AMD EPYC).", "Together these used 11 vCPU-minutes."]}}